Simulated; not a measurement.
{"formula": "NiP3O9", "space_group": "P-1", "property": "Bader charges", "method": {"name": "r²SCAN+U (U = 2.4 eV on Ni), with Bader's analysis of the density", "program": "our DFT code", "known_error": "In our tests on over 100 crystals, our DFT code's and VASP's mean charges of an element differed by 0.01 e in the median, and by about 0.3 e at most, in perchlorates, where our DFT code's match a calculation with all the electrons."}, "notes": ["Sites are numbered by element in the order of the structure's list, and are given only where an element's atoms differ by 0.05 e or more.", "A Bader charge is not an oxidation state: in a salt it's usually smaller, and in an alloy it also counts how the atoms share the space.", "Our own script averages the atoms' charges, and gives any maximum of the density on a bond between two like atoms of a non-metal or metalloid to those atoms.", "The remaining notes are on the crystal's structure and ground state.", "In our tests on oxides, the gap in r²SCAN with a U missed measured ones by 0.5 eV on average, and was about as often too wide as too narrow.", "r²SCAN+U can choose the wrong magnetic order, or give one to a crystal that really has none."], "values": {"mean_charges_e": {"Ni": 1.53, "P": 3.87, "O": -1.46}, "charges_of_unlike_sites_e": {"O1": -1.5, "O2": -1.5, "O3": -1.27, "O4": -1.5, "O5": -1.58, "O6": -1.6, "O7": -1.58, "O8": -1.51, "O9": -1.11}, "mean_basin_volumes_Å3": {"Ni": 8.5, "P": 2.9, "O": 15.6}}, "structure": {"cell": {"a": 6.505, "b": 6.957, "c": 7.311, "alpha": 75.08, "beta": 86.63, "gamma": 88.52}, "sites": [["Ni", "2i", 0.1362, 0.0878, 0.1348], ["P", "2i", 0.1272, 0.7614, 0.5449], ["P", "2i", 0.3098, 0.3866, 0.7579], ["P", "2i", 0.3548, 0.9676, 0.7777], ["O", "2i", 0.0575, 0.2415, 0.3263], ["O", "2i", 0.1123, 0.8282, 0.3367], ["O", "2i", 0.1579, 0.3405, 0.9264], ["O", "2i", 0.1739, 0.9318, 0.9207], ["O", "2i", 0.2228, 0.5378, 0.5805], ["O", "2i", 0.3106, 0.8802, 0.6042], ["O", "2i", 0.3565, 0.2032, 0.6725], ["O", "2i", 0.4399, 0.0968, 0.156], ["O", "2i", 0.4981, 0.535, 0.182]], "relaxed_in": "r²SCAN+U (U = 2.4 eV on Ni)", "starting_structure": "a calculated one from the Alexandria database"}, "ground_state": {"method": "r²SCAN+U", "program": "our DFT code", "energy_above_hull_meV_per_atom": 90, "magnetic_order": "antiferromagnetic"}, "notes_on_the_results": {"notes": ["The remaining notes are on the crystal's structure and ground state.", "Another structure of this formula, one from the Materials Project in space group P1, lies 29 meV per atom below the crystal."]}, "run_times": {"this_property": ["Our DFT code, r²SCAN+U single point with Bader charges (52 atoms, 80 k-points, spin-polarised): 3.4 min on 16 vCPUs (AMD EPYC)."]}}